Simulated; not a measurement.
{"formula": "BaCaTi2O6", "space_group": "Amm2", "property": "infrared spectrum", "method": {"name": "r²SCAN, from the harmonic vibrations at Γ and the Born charges", "program": "dft", "known_error": "In our tests of r²SCAN on 200 measured infrared and Raman lines of 41 crystals, half of the frequencies were within 1.6% and nine in ten within 7%, soft ones worst, but no intensity was compared with a measurement."}, "notes": ["By symmetry, the optical modes are 3A2, seen in Raman spectra alone; and 9A1 + 6B1 + 9B2, seen in both Raman and infrared spectra.", "Only a few kinds of bond are examined in naming a mode's motion, so it may also stretch others.", "The lines are at their harmonic, transverse frequencies. Stability away from Γ wasn't calculated. Intensities are areas, averaged over directions and for a mole of the formula as it's written. A relative one has the largest as 100, and is null where symmetry forbids the line. Brackets give the direction of the field that is absorbed. Only the main shares of the kinetic energy are given.", "The remaining notes are on the crystal's structure and ground state.", "The gap in r²SCAN is typically 20 to 30% too narrow, by our tests."], "values": {"infrared_active_lines": 24, "strongest_line_cm-1": 238, "its_intensity_km_per_mol": 3871, "total_intensity_km_per_mol": 14671, "highest_polar_longitudinal_frequency_cm-1": 823, "lines": [{"frequency_cm-1": 93, "symmetry": "B2 (∥ b)", "relative_intensity": 2, "raman_active": true, "kinetic_energy": "Ba 34%, Ti 34%, O 20%"}, {"frequency_cm-1": 120, "symmetry": "B1 (∥ a)", "relative_intensity": 1, "raman_active": true, "kinetic_energy": "Ca 59%, Ba 37%"}, {"frequency_cm-1": 126, "symmetry": "A1 (∥ c)", "relative_intensity": 0, "raman_active": true, "kinetic_energy": "Ba 46%, Ca 22%, O 17%"}, {"frequency_cm-1": 164, "symmetry": "B1 (∥ a)", "relative_intensity": 5, "raman_active": true, "kinetic_energy": "Ca 29%, O 24%, Ba 24%"}, {"frequency_cm-1": 174, "symmetry": "A2", "relative_intensity": null, "raman_active": true, "kinetic_energy": "Ti 87%"}, {"frequency_cm-1": 177, "symmetry": "B2 (∥ b)", "relative_intensity": 0, "raman_active": true, "kinetic_energy": "Ti 38%, O 30%, Ba 24%"}, {"frequency_cm-1": 183, "symmetry": "A1 (∥ c)", "relative_intensity": 1, "raman_active": true, "kinetic_energy": "O 77%, Ca 20%"}, {"frequency_cm-1": 201, "symmetry": "A1 (∥ c)", "relative_intensity": 15, "raman_active": true, "kinetic_energy": "O 38%, Ca 36%"}, {"frequency_cm-1": 210, "symmetry": "B2 (∥ b)", "relative_intensity": 36, "raman_active": true, "kinetic_energy": "O 53%, Ti 27%, Ca 18%"}, {"frequency_cm-1": 238, "symmetry": "B1 (∥ a)", "relative_intensity": 100, "raman_active": true, "kinetic_energy": "O 67%, Ti 32%", "motion": "stretches Ti–O"}, {"frequency_cm-1": 250, "symmetry": "B2 (∥ b)", "relative_intensity": 68, "raman_active": true, "kinetic_energy": "Ca 44%, O 40%"}, {"frequency_cm-1": 285, "symmetry": "A1 (∥ c)", "relative_intensity": 0, "raman_active": true, "kinetic_energy": "O 92%"}, {"frequency_cm-1": 288, "symmetry": "B2 (∥ b)", "relative_intensity": 8, "raman_active": true, "kinetic_energy": "O 77%, Ti 17%"}, {"frequency_cm-1": 290, "symmetry": "B1 (∥ a)", "relative_intensity": 9, "raman_active": true, "kinetic_energy": "O 82%, Ti 17%"}, {"frequency_cm-1": 293, "symmetry": "A2", "relative_intensity": null, "raman_active": true, "kinetic_energy": "O 89%"}, {"frequency_cm-1": 328, "symmetry": "A1 (∥ c)", "relative_intensity": 0, "raman_active": true, "kinetic_energy": "O 74%, Ti 22%"}, {"frequency_cm-1": 358, "symmetry": "B2 (∥ b)", "relative_intensity": 2, "raman_active": true, "kinetic_energy": "O 91%"}, {"frequency_cm-1": 377, "symmetry": "B1 (∥ a)", "relative_intensity": 0, "raman_active": true, "kinetic_energy": "O 99%"}, {"frequency_cm-1": 418, "symmetry": "A1 (∥ c)", "relative_intensity": 20, "raman_active": true, "kinetic_energy": "O 71%, Ti 29%"}, {"frequency_cm-1": 445, "symmetry": "A1 (∥ c)", "relative_intensity": 6, "raman_active": true, "kinetic_energy": "O 89%"}, {"frequency_cm-1": 465, "symmetry": "A2", "relative_intensity": null, "raman_active": true, "kinetic_energy": "O 98%", "motion": "stretches Ti–O"}, {"frequency_cm-1": 492, "symmetry": "A1 (∥ c)", "relative_intensity": 0, "raman_active": true, "kinetic_energy": "Ti 67%, O 30%"}, {"frequency_cm-1": 514, "symmetry": "B2 (∥ b)", "relative_intensity": 23, "raman_active": true, "kinetic_energy": "O 99%", "motion": "stretches Ti–O"}, {"frequency_cm-1": 531, "symmetry": "B1 (∥ a)", "relative_intensity": 32, "raman_active": true, "kinetic_energy": "O 99%", "motion": "stretches Ti–O"}, {"frequency_cm-1": 651, "symmetry": "B2 (∥ b)", "relative_intensity": 5, "raman_active": true, "kinetic_energy": "O 77%, Ti 23%", "motion": "stretches Ti–O"}, {"frequency_cm-1": 679, "symmetry": "A1 (∥ c)", "relative_intensity": 42, "raman_active": true, "kinetic_energy": "O 84%, Ti 16%", "motion": "stretches Ti–O"}, {"frequency_cm-1": 805, "symmetry": "B2 (∥ b)", "relative_intensity": 2, "raman_active": true, "kinetic_energy": "O 86%", "motion": "stretches Ti–O"}]}, "structure": {"cell": {"a": 3.828, "b": 7.652, "c": 8.689}, "sites": [["Ba", "2a", 0, 0, 0], ["Ca", "2a", 0, 0, 0.4378], ["Ti", "4e", 0.5, 0.2386, 0.7302], ["O", "2b", 0.5, 0, 0.2481], ["O", "2b", 0.5, 0, 0.7929], ["O", "4d", 0, 0.2444, 0.271], ["O", "4e", 0.5, 0.213, 0.5264]], "relaxed_in": "r²SCAN", "starting_structure": "a calculated one, made by putting other elements into a structure from the Materials Project or the Crystallography Open Database and relaxing it with the learned potential PET-OMat"}, "ground_state": {"method": "r²SCAN", "program": "dft", "energy_above_hull_meV_per_atom": 31, "magnetic_order": "none"}, "notes_on_the_results": {"notes": ["The Born charges, as means over directions and each element's atoms, are 2.74 for Ba, 2.54 for Ca, 5.53 for Ti and −2.72 for O. A line's dipole needn't follow from the mean Born charges, since their principal values run from 4.20 to 6.21 for Ti and from −5.25 to −1.60 for O."]}, "run_times": {"this_property": ["r²SCAN DFPT Γ-point phonons, permittivity and Born charges with their ground state (10 atoms, 72 k-points, further k-points of its own for the field's response): 22 s on 16 vCPUs (AMD EPYC)."]}}